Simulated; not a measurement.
{"film": "amorphous SiOCN with 11% H", "guest": "In", "charge": "+1", "method": "Plane-wave PAW DFT in our DFT code, at Γ, in fixed periodic cells with one added atom of the guest. Many starts were proposed by a learned potential, and r²SCAN found every structure here, with a cutoff of 330 eV, coarse grids and a held total spin. Energies are single points at those structures, with a free spin and the program's search for lower electronic states, in r²SCAN, r²SCAN+rVV10 and PBEsol at 570 eV, and in HSE06 and DD-PBE0 at 510 eV. (The cutoffs are smooth, and the program's warnings quote their upper ends, 10% higher.) Another method may prefer another site, spin or path than r²SCAN's. DD-PBE0 is PBE0 with 1/ε∞ of exact exchange, here 0.36. A full shell with a wide gap was tested for a magnetic state only in r²SCAN. There is no spin–orbit coupling, and no thermal or zero-point term. A cell's highest filled and lowest empty Kohn–Sham levels are given where they lie at the guest, shifted for its images, which can put them outside the gap.", "cells": "The film is modelled by 5 periodic cells, with no surface, which were chosen from 12 for a low energy and a wide gap. Each was built from chosen groups, with no dangling bond, by Wooten, Winer and Weaire's bond switching on our own rough springs, at a chosen 2.25 g/cm³, so its chemistry is assumed, and a deposited film has more defects. The learned potential PET-MAD-S 1.6 then relaxed each, with or without a brief anneal, and kept whichever of 40 or more local disturbances lowered it, and r²SCAN+rVV10 relaxed it to zero stress. This record uses 3 of them.", "check_against_measurements": "This film and charge haven't been checked. In the method's main check, which it missed, singly charged ions' barriers in SiO₂ and As₂Se₃ were about a quarter too low. Six looser comparisons were from 56% too low to 31% too high, and four disputed or doubtful measurements were missed by factors of 2 to 9.", "known_errors": "Cells' barriers scatter by a median 21% of their mean. A missed chain leaves a barrier too high, and a missed site too low. Searched twice as hard from another seed, 11 barriers under 2.8 eV moved by a mean of 7% (37% at worst). Higher ones are usually too high: 11 moved by a mean of 12% (39% at worst), mostly downwards. The RPA, at r²SCAN's structures, differed from 113 full shells' barriers by a mean of 4%, and VASP's r²SCAN from 14 barriers by 1%. In cells four times as large, 9 barriers at charge +1 moved by a mean of 1.4%, and 3 other saddles weren't found again. Real films have rarer and deeper traps, and other defects, than a few small cells do.", "film_alone": {"atoms_in_a_cell": {"Si": 40, "O": 40, "N": 18, "C": 10, "H": 14}, "density_g_per_cm3": 2.35, "r²SCAN_permittivity_at_Γ_as_a_median_of_three_cells": {"static": 4.79, "optical": 2.75}, "gap_at_Γ_eV": {"r²SCAN": 4.75, "r²SCAN+rVV10": 4.66, "PBEsol": 4.15, "HSE06": 5.63, "DD-PBE0": 7.36}}, "definitions": "A cell's barrier is the highest top on the lowest chain of hops found that takes the guest from its lowest site to a site at least 10 Å away, and counts from the lowest site. The search, in r²SCAN, pulled the guest from the low sites in many directions, ran elastic bands between some of them, converged the saddles that mattered, and relaxed to both sides of each. The other methods were run only at the first site and r²SCAN's one or two highest tops, so they can miss their own highest. It's that atom's own barrier, with no field and no other defect. The charge is the whole cell's, and the barrier has no correction for its images. The film's strain energy is that of its atoms as they stand, with the guest taken away, over the untouched film. Its lasting change compares the last site with the first, each emptied and relaxed. Two of the film's atoms count as bonded up to 0.33 Å over their covalent radii's sum, unless both are Si, Ge, B or P and they share two or more N, O or C neighbours. A bond is listed as broken or made only if their distance also changes by over 0.5 Å, and a metal's contacts with metals, Si or Ge aren't listed.", "this_charge's_mean_energy_over_the_stablest_at_mid-gap_eV": {"r²SCAN": 0.0, "HSE06": 0.0}, "mean_barrier_eV": {"r²SCAN": 1.26, "r²SCAN+rVV10": 1.27, "PBEsol": 1.17, "HSE06": 1.22, "DD-PBE0": 1.31}, "methods_spread_percent_of_r²SCAN's": 11, "methods_agree_on_the_cells'_order": true, "rates": {"about": "log₁₀ of the rate a second of such a move, from each method's mean barrier, with an assumed prefactor of 10¹³ a second, no field, and the film and the charge unchanged. An error of 0.2 eV is 1.5 powers of ten at 400 °C.", "100 °C": {"r²SCAN": -4.0, "r²SCAN+rVV10": -4.2, "PBEsol": -2.8, "HSE06": -3.5, "DD-PBE0": -4.7, "r²SCAN's_slowest_and_fastest_cells": [-16.8, 7.0]}, "400 °C": {"r²SCAN": 3.6, "r²SCAN+rVV10": 3.5, "PBEsol": 4.2, "HSE06": 3.9, "DD-PBE0": 3.2, "r²SCAN's_slowest_and_fastest_cells": [-3.5, 9.7]}}, "by_cell": {"cell 1": {"search": "140 pulls and 4 bands met 24 sites and 5 converged saddles, in 3,158 force calls, until nothing was left to try.", "barrier_eV": {"r²SCAN": 0.44, "r²SCAN+rVV10": 0.47, "PBEsol": 0.38, "HSE06": 0.37, "DD-PBE0": 0.41}, "r²SCAN": {"lowest_site": {"film's_bonds_changed": "none", "neighbours_Å": "O 2.58, O 2.66", "guest's_Bader_charge_e": 0.89, "cell's_moment_μB": 0, "lowest_empty_level": {"over_the_film's_valence_edge_eV": 3.82, "share_on_the_guest": 0.45}, "film's_strain_energy_eV": 0.26, "atoms_within_3.6_Å_of_the_guest_xyz": "O -0.02 2.58 0.07; O -0.06 1.16 2.40; O -2.10 1.54 -0.80; O 2.77 0.44 -0.89; H -1.17 -2.62 0.71; O 1.19 -0.20 -2.90; H -2.53 -1.58 1.19; Si -1.43 3.02 -0.65; C -1.94 -2.46 1.47; Si 2.34 0.83 -2.44; O 2.08 2.44 1.41; Si 1.46 1.76 2.77"}, "highest_top": {"distance_from_the_lowest_site_Å": 5.5, "film's_bonds_changed_since_then": "none", "neighbours_Å": "O 2.50", "guest's_Bader_charge_e": 0.87, "cell's_moment_μB": 0, "lowest_empty_level": {"over_the_film's_valence_edge_eV": 2.76, "share_on_the_guest": 0.65}, "film's_strain_energy_eV": 0.28, "atoms_within_3.6_Å_of_the_guest_xyz": "O 0.60 -1.37 2.01; H -1.12 1.02 -2.23; O 0.74 -2.76 -0.14; N 0.16 3.04 0.02; H 0.99 3.00 -0.56; Si 1.47 -2.64 1.30; C -1.87 1.81 -2.14; O -0.13 -2.43 -2.48; Si -1.37 3.13 -0.85; H -2.78 1.33 -1.77"}, "hops": [{"top_eV": 0.35, "neighbours_at_the_top_Å": "N 2.63, O 2.65", "next_site_eV": 0.12, "neighbours_there_Å": "none (the nearest is O at 2.94)", "guest_moves_Å": 5.7, "film's_largest_move_Å": 0.1, "lesser_sites_passed": 2}, {"top_eV": 0.44, "neighbours_at_the_top_Å": "O 2.50", "next_site_eV": 0.07, "neighbours_there_Å": "O 2.55", "guest_moves_Å": 8.2, "film's_largest_move_Å": 0.5, "lesser_sites_passed": 3}], "film's_bonds_changed_at_the_end": "none", "lasting_change_in_the_film_eV": 0.0}}, "cell 2": {"search": "182 pulls and 9 bands met 35 sites and 9 converged saddles, in 4,912 force calls, of which the last 3,747 gained little or nothing.", "barrier_eV": {"r²SCAN": 1.12, "r²SCAN+rVV10": 1.15, "PBEsol": 0.93, "HSE06": 1.08, "DD-PBE0": 1.07}, "r²SCAN": {"lowest_site": {"film's_bonds_changed": "none", "neighbours_Å": "none (the nearest is O at 2.70)", "guest's_Bader_charge_e": 0.88, "cell's_moment_μB": 0, "lowest_empty_level": {"over_the_film's_valence_edge_eV": 3.22, "share_on_the_guest": 0.57}, "film's_strain_energy_eV": 0.2, "atoms_within_3.6_Å_of_the_guest_xyz": "O 2.62 -0.66 -0.09; O 0.34 2.80 -0.68; N -0.86 -2.39 -1.52; O -2.10 2.18 -0.70; O -3.01 0.38 0.97; O -0.79 -0.26 -3.25; O 1.64 -1.83 -2.39; Si 0.80 -2.97 -1.56; Si -1.04 3.00 -1.61; N 1.64 -3.18 -0.10"}, "highest_top": {"distance_from_the_lowest_site_Å": 7.3, "film's_bonds_changed_since_then": "none", "neighbours_Å": "N 2.58, N 2.63", "guest's_Bader_charge_e": 0.8, "cell's_moment_μB": 0, "highest_filled_level": {"over_the_film's_valence_edge_eV": -0.25, "share_on_the_guest": 0.34}, "lowest_empty_level": {"over_the_film's_valence_edge_eV": 2.79, "share_on_the_guest": 0.5}, "film's_strain_energy_eV": 0.82, "atoms_within_3.6_Å_of_the_guest_xyz": "H 1.31 -1.26 -1.77; N 0.09 0.73 2.48; N 1.00 1.50 -1.91; H 0.19 2.07 -1.69; H -2.41 -1.23 0.63; N -1.97 -1.96 0.08; H 0.96 1.26 2.47; O -0.68 -1.84 2.25; Si 0.31 -0.90 3.07; H 1.13 -3.07 0.24; Si -1.12 -3.00 1.20; C 1.12 -2.07 -2.49; O 1.83 2.92 0.06"}, "hops": [{"top_eV": 0.55, "neighbours_at_the_top_Å": "none (the nearest is N at 2.78)", "next_site_eV": 0.08, "neighbours_there_Å": "O 2.50", "guest_moves_Å": 5.8, "film's_largest_move_Å": 0.1, "lesser_sites_passed": 2}, {"top_eV": 0.74, "neighbours_at_the_top_Å": "O 2.56", "next_site_eV": 0.6, "neighbours_there_Å": "N 2.60, N 2.63", "guest_moves_Å": 2.8, "film's_largest_move_Å": 1.7}, {"top_eV": 1.12, "neighbours_at_the_top_Å": "N 2.58, N 2.63", "next_site_eV": 0.44, "neighbours_there_Å": "O 2.55, N 2.60", "guest_moves_Å": 5.8, "film's_largest_move_Å": 1.7, "lesser_sites_passed": 1}], "film's_bonds_changed_at_the_end": "none", "lasting_change_in_the_film_eV": 0.0}}, "cell 3": {"search": "68 pulls and 14 bands met 28 sites and 6 converged saddles, in 2,885 force calls, until nothing was left to try.", "barrier_eV": {"r²SCAN": 2.21, "r²SCAN+rVV10": 2.2, "PBEsol": 2.2, "HSE06": 2.21, "DD-PBE0": 2.44}, "r²SCAN": {"lowest_site": {"film's_bonds_changed": {"broken": {"Si–C": 1}}, "neighbours_Å": "C 2.09, O 2.37, Si 2.49", "guest's_Bader_charge_e": 0.97, "cell's_moment_μB": 0, "lowest_empty_level": {"over_the_film's_valence_edge_eV": 3.14, "share_on_the_guest": 0.51}, "film's_strain_energy_eV": 2.82, "atoms_within_3.6_Å_of_the_guest_xyz": "C 0.38 -1.15 -1.70; O -1.62 1.49 -0.89; Si 0.04 1.70 1.82; H 0.46 -2.20 -1.42; H -0.44 -1.06 -2.41; O -1.40 2.42 1.57; Si 1.98 -0.69 -2.50; O -3.21 -0.43 -0.58; O 0.95 2.91 1.24; O -1.91 -2.19 1.67; Si -2.85 0.68 -1.70; O 0.27 1.02 3.28; O -2.29 0.17 2.60; Si -2.34 2.59 0.24; O 3.16 -0.66 -1.35"}, "highest_top": {"distance_from_the_lowest_site_Å": 1.8, "film's_bonds_changed_since_then": "none", "neighbours_Å": "C 2.23", "guest's_Bader_charge_e": 0.69, "cell's_moment_μB": 0, "highest_filled_level": {"over_the_film's_valence_edge_eV": 0.82, "share_on_the_guest": 0.35}, "film's_strain_energy_eV": 3.63, "atoms_within_3.6_Å_of_the_guest_xyz": "C -0.51 0.70 -2.05; H -0.92 1.67 -1.75; H -1.26 0.13 -2.59; H 0.06 -2.01 2.13; O 2.29 0.90 -1.85; O -2.78 -0.69 1.19; Si 1.03 0.89 -2.95; O 1.02 0.36 3.38"}, "hops": [{"top_eV": 2.21, "neighbours_at_the_top_Å": "C 2.23", "next_site_eV": 1.94, "neighbours_there_Å": "C 2.31", "guest_moves_Å": 3.1, "film's_largest_move_Å": 2.2}, {"top_eV": 2.15, "neighbours_at_the_top_Å": "C 2.49", "next_site_eV": 0.43, "neighbours_there_Å": "O 2.55", "guest_moves_Å": 2.6, "film's_largest_move_Å": 1.8}, {"top_eV": 0.93, "neighbours_at_the_top_Å": "O 2.57", "next_site_eV": 0.63, "neighbours_there_Å": "N 2.53, O 2.63", "guest_moves_Å": 5.9, "film's_largest_move_Å": 0.7, "lesser_sites_passed": 1}, {"top_eV": 1.1, "top_is": "the highest point of a pull or a band, as no saddle converged", "neighbours_at_the_top_Å": "H 2.30, O 2.46, O 2.64", "next_site_eV": 0.73, "neighbours_there_Å": "O 2.39", "guest_moves_Å": 1.7, "film's_largest_move_Å": 1.4}], "film's_bonds_changed_at_the_end": {"made": {"Si–C": 1}}, "lasting_change_in_the_film_eV": 0.06}}}, "run_times": ["further relaxations at one charge, in r²SCAN at the searches' cutoff, in our DFT code, 3 runs (123 atoms): 728 to 2,116 s each on 8 vCPUs (AMD EPYC, Intel Xeon).", "a stretch of the search for hops, in r²SCAN at the searches' cutoff, in our DFT code, 3 runs (123 atoms): 2,873 to 6,654 s each on 16 vCPUs (AMD EPYC, Intel Xeon).", "single points in r²SCAN, with the search for lower states, in our DFT code, 8 runs (122 to 123 atoms): 47 to 442 s each on 8 vCPUs (AMD EPYC, Intel Xeon).", "single points in r²SCAN, then r²SCAN+rVV10, then PBEsol, with the search for lower states, in our DFT code, 8 runs (123 atoms): 78 to 340 s each on 8 vCPUs (AMD EPYC, Intel Xeon).", "single points in HSE06, then DD-PBE0, with the search for lower states, in our DFT code, 8 runs (123 atoms): 16 to 35 s each on one H100.", "relaxations of the film with the guest taken out, in r²SCAN at the searches' cutoff, in our DFT code, 3 runs (122 atoms): 85 to 669 s each on 4 vCPUs (AMD EPYC, Intel Xeon).", "bands that could complete a lower chain, in r²SCAN at the searches' cutoff, in our DFT code (123 atoms): 35 s on one H100."]}